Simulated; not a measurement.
{"formula": "C17H21NO", "space_group": "P-1", "property": "orbital make-up of the electronic states", "method": {"name": "r²SCAN+rVV10, with Löwdin's projections of the states", "program": "our DFT code", "known_error": "In our tests on 61 crystals, our DFT code and VASP agreed within 0.05 eV on a centre and 1 point on a share nine times in ten, but another choice of orbitals often changes a share by 10 to 60% of itself, and typically moves a centre by 0.1 eV, or by 0.3 for an early metal's d and 0.7 for a metal's p."}, "notes": ["Our DFT code projects the states on free atoms' orbitals, made orthogonal by Löwdin's method, and our own script averages over energy, so counts and shares are approximate.", "A shell's centre is the mean energy of the middle 80% of its filled states, over all its element's atoms, and its marks are the means around their 10% and 90% points. Its count includes its share of the bonds, so a formally empty shell has one too.", "Energies are from the valence-band top, and states are counted down to −12 eV. A shell may have gaps between its marks, so its centre is a mean and needn't be a level. Weight in a distant band can pull a mark far out, and the centre too.", "The shares of the highest filled and the lowest empty state are means over any states that are degenerate with them. Those within 0.3 eV can differ, since a flatter band nearby can outweigh that state.", "The rest of the states lies in shells that aren't named, such as most elements' outer s, or in no orbital, as between the atoms.", "The remaining notes are on the crystal's structure and ground state.", "In a crystal of molecules, the gap in r²SCAN+rVV10 was typically 35 to 45% narrower than by G₀W₀ in our tests."], "caution": "Some of these results are doubtful; see the notes after them.", "structure": {"cell": {"a": 6.413, "b": 6.515, "c": 15.511, "alpha": 95.41, "beta": 90.57, "gamma": 98.3}, "sites": [["C", "2i", 0.0523, 0.4004, 0.3886], ["C", "2i", 0.0942, 0.7283, 0.3248], ["C", "2i", 0.0991, 0.3297, 0.7175], ["C", "2i", 0.1109, 0.1814, 0.8651], ["C", "2i", 0.1333, 0.2531, 0.4451], ["C", "2i", 0.1439, 0.6576, 0.6539], ["C", "2i", 0.1728, 0.5943, 0.3781], ["C", "2i", 0.1906, 0.392, 0.9161], ["C", "2i", 0.2105, 0.2086, 0.7756], ["C", "2i", 0.2176, 0.5224, 0.7075], ["C", "2i", 0.2341, 0.0337, 0.9098], ["C", "2i", 0.24, 0.2956, 0.1871], ["C", "2i", 0.3803, 0.6614, 0.4251], ["C", "2i", 0.4238, 0.3811, 0.8979], ["C", "2i", 0.4237, 0.3521, 0.7986], ["C", "2i", 0.4531, 0.1693, 0.929], ["C", "2i", 0.438, 0.2864, 0.239], ["H", "2i", 0.0172, 0.1145, 0.4487], ["H", "2i", 0.0595, 0.865, 0.139], ["H", "2i", 0.1331, 0.5238, 0.8899], ["H", "2i", 0.1702, 0.326, 0.5109], ["H", "2i", 0.1549, 0.3947, 0.985], ["H", "2i", 0.1103, 0.2057, 0.2178], ["H", "2i", 0.1865, 0.8784, 0.3165], ["H", "2i", 0.1595, 0.9891, 0.9697], ["H", "2i", 0.2044, 0.4527, 0.1827], ["H", "2i", 0.237, 0.8055, 0.6447], ["H", "2i", 0.2352, 0.058, 0.7435], ["H", "2i", 0.2449, 0.8909, 0.8681], ["H", "2i", 0.278, 0.2026, 0.4193], ["H", "2i", 0.2532, 0.2212, 0.1215], ["H", "2i", 0.3582, 0.6908, 0.4949], ["H", "2i", 0.4621, 0.8044, 0.4022], ["H", "2i", 0.4204, 0.8972, 0.1053], ["H", "2i", 0.4407, 0.7168, 0.2262], ["H", "2i", 0.4836, 0.5418, 0.4171], ["H", "2i", 0.4944, 0.1867, 0.998], ["H", "2i", 0.4629, 0.4899, 0.0733], ["O", "2i", 0.4587, 0.1287, 0.2744], ["N", "2i", 0.4083, 0.5448, 0.7563]], "relaxed_in": "r²SCAN+rVV10", "starting_structure": "a measured one from the Crystallography Open Database"}, "values": {"filled_shells": {"C 2p": {"electrons_per_atom": 2.8, "centre_eV": -5.08, "lower_mark_eV": -8.9, "upper_mark_eV": -2.2}, "H 1s": {"electrons_per_atom": 0.7, "centre_eV": -5.51, "lower_mark_eV": -9.5, "upper_mark_eV": -3.1}, "O 2p": {"electrons_per_atom": 4.7, "centre_eV": -3.49, "lower_mark_eV": -7.1, "upper_mark_eV": -1.1}, "N 2p": {"electrons_per_atom": 3.3, "centre_eV": -5.8, "lower_mark_eV": -10.7, "upper_mark_eV": -0.8}}, "shares_within_0.3_eV_of_the_valence_band_top_percent": {"C 2p": 66, "N 2p": 17, "O 2p": 9, "H 1s": 7, "the rest": 1}, "shares_within_0.3_eV_of_the_conduction_band_bottom_percent": {"C 2p": 74, "O 2p": 11, "H 1s": 7, "N 2p": 1, "the rest": 6}, "shares_of_the_highest_filled_state_percent": {"C 2p": 69, "N 2p": 16, "O 2p": 7, "H 1s": 7, "the rest": 1}, "shares_of_the_lowest_empty_state_percent": {"C 2p": 75, "O 2p": 11, "H 1s": 6, "N 2p": 1, "the rest": 7}}, "ground_state": {"method": "r²SCAN+rVV10", "program": "our DFT code", "energy_above_hull_meV_per_atom": 106, "magnetic_order": "none"}, "notes_on_the_results": {"notes": ["What a shell has below the lowest energy that is counted, as in the 2s bands of N, O and F, is left out, so its count can be short. That limit may run through a band here, so the marks and centres of N 2p may depend on it.", "The remaining notes are on the crystal's structure and ground state.", "Its volume ends 8% smaller than in the measured structure from which it began. The calculation leaves out thermal and zero-point expansion."]}, "run_times": {"this_property": ["Our DFT code, r²SCAN+rVV10 single point with density of states (80 atoms, 48 k-points, 324-point k-mesh for the density of states): 2.7 min on 16 vCPUs (AMD EPYC)."]}}